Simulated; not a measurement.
{"formula": "AsSF", "space_group": "P2_1/m", "property": "point defect", "of": {"defect": "As vacancy"}, "method": {"name": "r²SCAN+rVV10 supercell at one k-point, searched from several starting structures in PBEsol, corrected for its size, and set against HSE06's band edges", "program": "VASP 6.6.1, with our DFT code for the band edges and the permittivity, and pydefect 0.10.1 for the correction"}, "notes": ["Charges from +3 to −3 were calculated, in a supercell of 48 atoms whose images lie 10.4 Å apart. There, at one mean-value k-point, away from Γ, VASP relaxed 28 defect structures with PBEsol, and then, with r²SCAN+rVV10, the best at each charge that the defect held. A relaxation stops, often at its first step in the second functional, once it is predicted to gain under 4 meV more in the first or 8 meV in the second, and that gain is counted. One that runs out of steps may have up to 50 meV left. The size correction (after Kumagai and Oba) uses a static permittivity of 3.9 to 9.7 by axis.", "Only the nearest neighbours are listed, so longer bonds may be left out.", "The remaining notes are on the crystal's structure and ground state.", "The gap in r²SCAN+rVV10 is typically 20 to 30% too narrow, by our tests."], "caution": "Some of these results are doubtful; see the notes after them.", "values": {"stable_charges": null, "transition_levels": null, "formation_energy_with_fermi_level_at_valence_band_top_eV": null, "formation_energy_with_fermi_level_in_mid_gap_eV": null}, "structure": {"cell": {"a": 4.668, "b": 3.266, "c": 8.117, "beta": 92.7}, "sites": [["As", "2e", 0.2366, 0.25, 0.1702], ["S", "2e", 0.764, 0.25, 0.6393], ["F", "2e", 0.6166, 0.25, 0.1407]], "relaxed_in": "r²SCAN+rVV10", "starting_structure": "a calculated one from the Alexandria database"}, "ground_state": {"method": "r²SCAN+rVV10", "program": "our DFT code", "energy_above_hull_meV_per_atom": 54, "magnetic_order": "none"}, "notes_on_the_results": {"notes": ["The band edges are HSE06's, by our DFT code, 3.4 eV apart. Aligned by the mean electrostatic potential, HSE06's valence-band top lies 0.31 eV below r²SCAN+rVV10's, and its conduction-band bottom 0.32 eV above r²SCAN+rVV10's, whose gap is 2.82 eV with the supercell's settings. Unless it is said below, a deep level stays put while those edges move, so its depth changes by that edge's shift.", "The defect's levels aren't settled, since at a charge of +3 the whole cell rearranged. Started from the same rearrangement, the perfect supercell gains nothing that matters in PBEsol, so the rearrangement is the defect's own, and reaches too far for this cell.", "The study goes on without counting those runs of the defect, so none of the numbers below is settled. That leaves no calculated state at a charge of +3, though one there may be stable. It may lie far lower, so any formation energy below may be far too high, and any charge beyond those that were calculated is a guess. As the Fermi level rises through the gap, the defect's charge goes from +1 to 0, then −1, then −2. (+1/0) lies 1.07 eV above the valence-band top and 2.37 eV below the conduction-band bottom. (0/−1) lies 1.41 eV above the valence-band top and 2.04 eV below the conduction-band bottom. (−1/−2) isn't settled: it comes out 2.25 eV above the valence-band top and 1.20 eV below the conduction-band bottom, but would move towards the trapped hole's level by as much as that one is too deep. The crossing (−1/−3) doesn't depend on that, and lies 2.86 eV above the valence-band top.", "At a charge of −3, its nearest F (at first 1.80 Å away) moves about 0.75 Å outwards. At a charge of −1, one F atom nearby moves 1.2 Å away from the site, and then has 1 As at 1.77 Å, and two S have formed a bond of 2.08 Å. At a charge of 0, with one unpaired electron and 60% of the atoms' spin on one S, one F atom nearby moves 1.2 Å away from the site, and then has 1 As at 1.77 Å, and two S have formed a bond of 2.08 Å. At a charge of +1, one S atom nearby moves 2.1 Å, into the empty site, and then has 1 F at 1.68 Å and 1 S at 1.97 Å. At a charge of −2 the defect has the trapped hole. 38% of its orbital is on one S, with 52% in all on three more S, up to 6.5 Å away. The first S's bond to As, of 2.06 Å, lengthens by 0.06 Å. Farther out, one F at 3.85 Å moves most, by 0.51 Å.", "Formation energy, not settled: 1.55 eV with the Fermi level in mid-gap (0.79 eV at the valence-band top and −1.37 eV at the conduction-band bottom), under the conditions of growth that favour the defect most, with a chemical potential, counted from the element at 0 K, of −0.43 eV for As, in equilibrium with elemental S and solid As₂S₃ from the Materials Project. Under the conditions that favour it least, it costs 0.31 eV more. Where the energy is below zero, the defect would form until it had moved the Fermi level. These energies put the crystal 54 meV per atom above its competing phases of other formulas, so it is taken as level with them, which narrows the chemical potentials' range or fixes them.", "At a charge of 0 the defect can capture an electron from the conduction-band bottom, which frees 2.04 eV. Its luminescence isn't settled, since its levels aren't, so these numbers are only for information. The atoms then move, by 3.7 amu^½ Å in mass-weighted distance, and give 0.35 eV to phonons, so the emission peaks at 1.69 eV. Of that relaxation, 0.12 eV is the correction for the cell's size, mostly for the ions' polarisation beyond it. The motion and its forces are only those within the cell. By the forces that set off that motion, the phonons' mean energy is 33 meV, and so the Huang–Rhys factor is 10. That makes the band 0.25 eV wide at half its height in the cold, and 0.34 eV at 300 K. The two states' parabolas cross 2.1 eV up, which is the classical barrier to capture without light. Any error in HSE06's gap passes into these energies.", "At a charge of +3, +1 and −1 at least one starting structure didn't settle, or rearranged the whole cell, and is left out. At a charge of −1 or above, the vacancy's holes can bond the anions around it in many ways. So further starting structures brought those anions together, or moved one towards the empty site. The most promising new structures, if any, were also relaxed in r²SCAN+rVV10, and count where it finds them clearly lower. A still lower one isn't ruled out.", "These further numbers aren't settled. A state at a charge of +3 isn't counted, since the whole cell rearranged, and some of the charge is in a band. If it is counted, then by r²SCAN+rVV10's own states, at +3, +1, 0, −1, −2 and −3, without the trapped one, the uncounted state at a charge of +3 misses being stable by 1.30 eV. A carrier in a wide orbital is counted from its band edge there, and moves with it from r²SCAN to HSE06. The energy of so spread a hole depends on the cell. At its one k-point, the perfect crystal's highest filled level lies 0.03 eV below the valence-band top.", "The remaining notes are on the crystal's structure and ground state.", "The crystal's relaxation began in space group P-1 with 6 atoms in the primitive cell, and ended within 0.03 Å of the higher symmetry of space group P2_1/m.", "Started from a learned potential's guess instead, DFT relaxes the crystal into another form, with space group C2/m and 20.57 Å³ per atom, which is 5 meV per atom lower."], "on_the_method": {"known_error": "This sort of defect wasn't checked systematically, but donors' levels deeper than 0.1 eV were 0.4 eV from measured ones on average, and anion vacancies' 0.6 eV; formation energies were 0.5 eV off for Schottky and Frenkel pairs, nearly all in halides, and a like calculation of neutral oxygen vacancies was 0.8 eV off."}}, "run_times": {"this_property": ["Our DFT code, r²SCAN single point, 2 runs (6 atoms): 9 s (80 k-points) and 17 s (324 k-points) on 4 vCPUs (AMD EPYC).", "Our DFT code, r²SCAN single point with band energies, 3 runs (6 atoms, 80 k-points): from 10 s (bands at 75 k-points) to 12 s (bands at 60 k-points) on 4 vCPUs (AMD EPYC), summing to 33 s.", "Our DFT code, HSE06 single point with band energies (6 atoms, 80 k-points, bands at 6 k-points): 47 s on 16 vCPUs (AMD EPYC).", "Our DFT code, r²SCAN single point with band energies (6 atoms, 144 k-points, bands at 4 k-points): 13 s on 4 vCPUs (Intel Xeon).", "Our DFT code, r²SCAN DFPT Γ-point phonons, permittivity and Born charges with their ground state (6 atoms, 120 k-points, further k-points of its own for the field's response): 19 s on 16 vCPUs (AMD EPYC).", "pydefect, finite-size charge corrections, 38 runs: 1 to 3 s each on 4 vCPUs (AMD EPYC), summing to 70 s.", "Its runs, timed or not, include those on the perfect crystal, and any on an element, but not those behind its hull of competing phases."]}}